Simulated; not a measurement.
{"title": "A matched pair for the selective deposition of Ru: Ru(EtCp)₂, with Hthd as the inhibitor, on TiN(100) and on Si₃N₄", "precursor": "Ru(EtCp)₂ [bis(ethylcyclopentadienyl)ruthenium]", "inhibitor": "Hthd [2,2,6,6-tetramethyl-3,5-heptanedione (enol)]", "co-reactant": "H₂ [hydrogen]", "series": ["Selective deposition: Ru(EtCp)₂ [bis(ethylcyclopentadienyl)ruthenium], after each inhibitor, on two surfaces. The first is bare TiN(100), and the second is amorphous Si₃N₄ with 4.3 NH₂ and 4.3 NH per nm²"], "method": "Plane-wave PAW DFT, on periodic slabs. Learned potentials quenched any glass and proposed the poses and paths, and r²SCAN+rVV10 refined the lowest, so it gives the structures, bond lengths and charges. The other functionals' energies are single points on those structures, with hybrids only where the slab has a gap. A lower pose or path may exist, and only a few sorts of first reaction were searched. On a layer those were up to three sorts at what is left of the surface, and one attack on the inhibitor.", "known_errors": "Such calculations failed our test of whether they predict a measured selectivity. A kinetic rule, which we fixed beforehand, turned their energies into a call of growth on one surface, on the other, or with no selectivity. It was right for 22 of 50 published cases (44%), where always saying “no selectivity” is right for 25. Of the 25 selective cases it got 6 and had 3 backwards, and it called 9 of the other 25 selective. Where all the functionals agreed it was right for 19 of 38. On 24 further cases it got 11, as does that same guess. This tests the slabs, the energies and that rule together, and says nothing of any one energy's accuracy. The simpler comparisons of rates that are given here weren't tested themselves, and neither they nor the methods' agreement should be read as a forecast of whether or where a film grows. Each surface is one small, ideal patch, which is taken to stay as it is. A rate is that of the most reactive site that was found, however scarce, so a face with few such sites can seem as reactive as one with many. Steps, grain boundaries, dirt, later reactions, the precursor's decomposition in the gas and the growth of nuclei are left out, so a ratio of first steps' rates isn't a film's selectivity. This method's transition states missed our check against measurements: r²SCAN+rVV10 put 18 of 19, mostly of small molecules on silicon and metals, lower against the gas than experiments do, and was off by 0.38 eV on average (76% of their mean size, or 3.7 decades in a rate at 250 °C), and rev-vdW-DF2 by 0.30 eV (59%). A second check judged r²SCAN+rVV10's mean errors by pass marks that we fixed beforehand. Its measurements are mostly of small molecules, and its desorptions mostly of weakly bound ones, near 200 K. The 55 free-energy barriers to desorption from metals were 22% off, mostly too high, which passes, but is no better than guessing one value for all (rev-vdW-DF2 was 30% off, mostly too low, and misses). Without Au and Ag r²SCAN+rVV10's error is 32%, which would miss. The 31 on bare oxides and graphite were 18% off, which passes (rev-vdW-DF2 was 29% off, and misses). The 20 prefactors of desorption were 1.5 decades off, mostly too high, which only just passes, but is no better than guessing one value for all. The 16 free-energy barriers to a first reaction on metals were 26% off, mostly too low, which misses (rev-vdW-DF2 was 26% off, mostly too low, and misses). The 14 free-energy barriers to a layer's decomposition on metals were 51% off, mostly too high, which misses, and is no better than guessing one value for all (rev-vdW-DF2 was 50% off, and misses). The worst was four times too high, in a perfect layer that left its fragments no free site, and 3 more layers gave no value. The 10 chances that a precursor reacts at a collision were 4.2 decades off, too high in 8, which misses, and is no better than guessing one value for all (rev-vdW-DF2 was 4.0 decades off, too high in 8, and misses). About half of those references are our estimates from the dose that saturates a face, whereas the calculation is for its best site. The 12 chances that H₂ or CH₄ reacts at a collision with a metal were 1.6 decades off, too high in 12, which passes (rev-vdW-DF2 was 1.0 decades off, too high in 10, and passes). The 43 full layers' densities were 27% off, which misses. On metals the outcome was right for 42 of 43 molecules that react on heating, and 18 of 27 that leave whole, which misses. Another 5 of its slowest cases hadn't ended. No rate was checked for a precursor of Mo, Ru or Hf, on a native oxide, or for any precursor on a layer. The Si₃N₄ slab isn't in its lowest form. The values here count from the slab as it was prepared, unless they say otherwise.", "definitions": "Energies are electronic ones, in eV, with no zero-point term. A binding energy, a top and a reaction energy count from the surface and the molecule apart, and are negative where they lie lower. A reaction's top is its highest saddle, or what stands in for one, and its products may lie higher still. Its barrier is that top above the whole molecule's bound state, as it's given. No barrier was searched between that state and the gas or a path's start, so the desorption barrier is taken as the binding's size. A reaction's values are those of the site where its path was followed, and its product may lie lower at another. A table of the fastest reaction's rates takes each method's own fastest at each temperature. But on a layer each reaction's way in from the gas was followed too, and gives the top where it's the harder step. A layer's loss counts from the intact layer, with any co-reactant apart. It's that of one of the better-held molecules, so a weaker one may go sooner, and the last ones later. A method that has no value for it is given r²SCAN+rVV10's in the fates. Those and the uptakes are a freshly dosed layer's, before any co-reactant. A star marks what is bound to the surface, and ·H a molecule or ligand that has taken up a hydrogen.", "rates": {"about": "Rates are by transition-state theory, from each named method's energies on r²SCAN+rVV10's structures, with a value for each temperature. The spread is the range of the methods' logarithms. rev-vdW-DF2 and optB88-vdW are close kin, so their agreement shows little. Gases are ideal, with their translation, rigid rotation, symmetry number and spin. Calculated vibrations are r²SCAN+rVV10's harmonic ones, of the whole molecule and of the surface's light atoms that it engages. A small imaginary one counts as real, and any under 50 cm⁻¹ is raised to that. Estimated vibrations come from a rule of ours, which turns a gas's rigid motions into soft vibrations and is fitted to calculated ones, so their prefactors are only typical ones. On 919 calculated states, most of them outside that fit, it misses the free energy's thermal part by 12% on average (about 13-fold in a rate at 280 °C), and by far more with bulky ligands, so it's shifted to match a like calculated state where there is one. For a bulky precursor that is bonded or reacting on an insulator's layer, that shift instead comes from fits of ours to how tightly its structure is held, made on about 4,000 calculated states. With each face left out in turn, they miss those states' thermal part by 5% on average (about threefold in a rate at 250 °C). They're less sure in the most crowded states, and at a top that is no saddle. On a conductor's layer the same fits are used, and are less sure, since they were made on insulators. They're corrected there by half of their mean miss on the clean face, for that precursor or else for others. Every site is taken to cover 0.2 nm², to match the calculated one, to ignore its neighbours and to trap each molecule that strikes it while it's empty. Desorption follows from that by detailed balance. “At once” marks a constant over kT/h, about 10¹³ s⁻¹, where this theory fails and no spread is given. A reaction's rate is how fast an unreacted site is converted for good, if that were its only reaction. A product can fall back until its by-product leaves, or until a further step uses it up, which is assumed to take a second. Only the time that a site spends unreacted is counted, so a rate can exceed that step's. A layer's group that leaves as a molecule counts as lost only once it's in the gas. An H atom that splits off an arriving molecule on a metal is assumed not to return. The rate includes the wait for a molecule, so it can't exceed the collisions, and methods that all reach that limit may still differ on the barrier. Tunnelling, other conformers and a weakly bound molecule's free gliding are left out, so the spread isn't the whole error. These are single steps on an ideal face, and not rates of growth.", "celsius": [150, 250, 350], "pressures_Pa": {"inhibitor": 100, "co-reactant": 100}}, "surfaces": {"TiN(100)": {"is": "bare TiN(100)", "work_function_eV": {"r²SCAN+rVV10": 2.79}}, "Si₃N₄": {"is": "amorphous Si₃N₄ with 4.3 NH₂ and 4.3 NH per nm²", "note": "This is one patch of 1.2 nm² of one glass, whose sites differ from each other and from other patches'. Its top has tetrahedra that share an edge, which may be unusually reactive.", "slab's_band_edges_from_the_vacuum_eV": {"r²SCAN+rVV10": {"highest_filled": -4.53, "lowest_empty": -0.76}, "HSE06-D3(BJ)": {"highest_filled": -5.15, "lowest_empty": -0.75}}}}, "precursor_on_the_clean_surfaces": {"TiN(100)": {"cell": "1.16 nm², 104 atoms before the gas, 3×3 k-points and 510 eV", "doubts": ["Some of these results are doubtful; see the notes after them."], "whole_molecule": {"held_by": "no bond or hydrogen bond, going by distances", "shortest_distances_Å": {"its C to the face's Ti": 2.78}, "bader_charge_of_the_bound_molecule_e": -0.08, "binding_energy_eV": {"r²SCAN+rVV10": -1.09, "rev-vdW-DF2": -0.86, "optB88-vdW": -1.1, "spread": "0.24 eV (22%)"}, "vibrations": "calculated", "desorption": {"log10_prefactor_per_second_at_250_C": 17.9, "log10_rate_constant_per_second": {"r²SCAN+rVV10": [5.9, 8.2, 9.8], "rev-vdW-DF2": [8.6, 10.4, 11.6], "optB88-vdW": [5.8, 8.2, 9.7], "spread": [2.8, 2.2, 1.9]}}}, "fastest_reaction_by_r²SCAN+rVV10_at_250_C": {"equation": "Ru(EtCp)₂ → C₁₄H₁₇Ru* + H*, by C–H scission, on the face's metal atoms", "doubts": ["Some of these results are doubtful; see the notes after them."], "sort": "scission of one of its C–H bonds on the face's metal atoms", "lengths_at_its_top_Å": {"C–H, parting": 2.07}, "bader_charge_of_the_gas's_atoms_at_its_end_e": -1.14, "reaction_energy_eV": {"r²SCAN+rVV10": -0.68, "rev-vdW-DF2": -0.2, "optB88-vdW": -0.58, "spread": "0.48 eV (71%)"}, "vibrations": "calculated", "log10_prefactor_per_second_at_250_C": 13.2, "notes_on_the_results": {"doubts": ["By r²SCAN+rVV10 at 250 °C its H could return within a second, so its rate holds only if that H is carried off.", "On its path the molecule comes near its periodic image, so the values include that contact.", "Its reaction energy is that of a lower form of the product, to which no way was calculated."]}}, "other_reactions": [{"equation": "Ru(EtCp)₂ → C₁₄H₁₇Ru* + H*, by C–H scission, with the H going to the face's N", "doubts": ["Some of these results are doubtful; see the notes after them."], "r²SCAN+rVV10": {"reaction_energy_eV": -0.38}, "notes_on_the_results": {"doubts": ["At 250 °C its product mostly falls back.", "On its path the molecule comes near its periodic image, so the values include that contact."]}}, {"equation": "Ru(EtCp)₂ → Ru(EtCp)* + EtCp*", "r²SCAN+rVV10": {"reaction_energy_eV": -1.98}}], "notes_on_the_results": {"doubts": ["The program warned of the electronic state or energy of the bound molecule (density in vacuum)."]}}, "Si₃N₄": {"cell": "1.16 nm², 105 atoms before the gas, 1×1 k-points and 510 eV", "doubts": ["Some of these results are doubtful; see the notes after them."], "whole_molecule": {"held_by": "no bond or hydrogen bond, going by distances", "shortest_distances_Å": {"its H to the face's Si": 2.65}, "bader_charge_of_the_bound_molecule_e": -0.01, "binding_energy_eV": {"r²SCAN+rVV10": -0.91, "rev-vdW-DF2": -0.8, "optB88-vdW": -1.08, "HSE06-D3(BJ)": -1.05, "ωB97M-V": -1.04, "spread": "0.28 eV (31%)"}, "vibrations": "calculated", "desorption": {"log10_prefactor_per_second_at_250_C": 17.6, "log10_rate_constant_per_second": {"r²SCAN+rVV10": [8.0, 9.8, 11.0], "rev-vdW-DF2": [9.3, 10.9, 12.0], "optB88-vdW": [6.0, 8.2, 9.7], "HSE06-D3(BJ)": [6.3, 8.5, 9.9], "ωB97M-V": [6.5, 8.6]}}}, "fastest_reaction_by_r²SCAN+rVV10_at_250_C": {"equation": "N–H* + Ru(EtCp)₂ → N–Ru(EtCp)* + EtCpH", "doubts": ["Some of these results are doubtful; see the notes after them."], "sort": "exchange of its EtCp with the face's N–H", "lengths_at_its_top_Å": {"N–H, parting": 1.43, "H–C, forming": 1.29, "Ru–N, forming": 2.11}, "reaction_energy_with_the_by_product_in_the_gas_eV": {"r²SCAN+rVV10": 1.74, "rev-vdW-DF2": 1.67, "optB88-vdW": 1.47, "HSE06-D3(BJ)": 1.69, "ωB97M-V": 1.82, "spread": "0.35 eV (20%)"}, "desorption_barrier_of_the_by_product_eV": {"r²SCAN+rVV10": 0.66, "rev-vdW-DF2": 0.56, "optB88-vdW": 0.74, "HSE06-D3(BJ)": 0.54, "ωB97M-V": 0.48, "spread": "0.26 eV (39%)"}, "vibrations": "calculated", "log10_prefactor_per_second_at_250_C": 12.3, "notes_on_the_results": {"doubts": ["A stretch of its way has no located saddle, and a higher one may lie there.", "A path with a saddle 0.18 eV lower was passed over, for its poorer product or its other stages."]}}, "notes_on_the_results": {"doubts": ["The bound molecule comes within 2.7 Å of its periodic image, so its energy includes that contact."]}}}, "inhibitor_on_the_clean_surfaces": {"TiN(100)": {"cell": "1.78 nm², 160 atoms before the gas, 3×3 k-points and 540 eV", "whole_molecule": {"held_by": "2 bonds between its O and the face's Ti and 1 bond between its C and the face's Ti", "shortest_distances_Å": {"its O to the face's Ti": 2.01, "its C to the face's Ti": 2.3}, "its_most_stretched_bond": "C–O, by 14%", "bader_charge_of_the_bound_molecule_e": -1.24, "binding_energy_eV": {"r²SCAN+rVV10": -2.37, "rev-vdW-DF2": -1.81, "optB88-vdW": -2.16, "spread": "0.56 eV (24%)"}, "vibrations": "calculated", "desorption": {"log10_prefactor_per_second_at_250_C": 19.7, "log10_rate_constant_per_second": {"r²SCAN+rVV10": [-8.2, -2.8, 0.8], "rev-vdW-DF2": [-1.5, 2.6, 5.3], "optB88-vdW": [-5.7, -0.8, 2.5], "spread": [6.7, 5.4, 4.5]}}}, "fastest_reaction_by_r²SCAN+rVV10_at_250_C": {"equation": "Hthd → thd* + H*, by O–H scission, with the H going to the face's N", "doubts": ["Some of these results are doubtful; see the notes after them."], "sort": "scission of its O–H bond at the face's N", "lengths_at_its_top_Å": {"O–H, parting": 1.15, "H–N, forming": 1.41}, "bader_charge_of_the_gas's_atoms_at_its_end_e": -0.51, "reaction_energy_eV": {"r²SCAN+rVV10": -2.04, "rev-vdW-DF2": -1.64, "optB88-vdW": -1.94, "spread": "0.40 eV (20%)"}, "vibrations": "calculated", "log10_prefactor_per_second_at_250_C": 14.4, "notes_on_the_results": {"doubts": ["By r²SCAN+rVV10 at 250 °C its H could return within a second, so its rate holds only if that H is carried off."]}}, "other_reactions": [{"equation": "Hthd → C₁₁H₁₉O₂* + H*, by C–H scission, with the H going to the face's N", "r²SCAN+rVV10": {"reaction_energy_eV": -0.36}, "notes_on_the_results": {"doubts": ["At 250 °C its product mostly falls back."]}}]}, "Si₃N₄": {"cell": "2.33 nm², 210 atoms before the gas, 1×1 k-points and 540 eV", "whole_molecule": {"held_by": "1 hydrogen bond between its O and the face's H", "shortest_distances_Å": {"its O to the face's H": 2.29}, "bader_charge_of_the_bound_molecule_e": 0.0, "binding_energy_eV": {"r²SCAN+rVV10": -0.86, "rev-vdW-DF2": -0.73, "optB88-vdW": -1.03, "HSE06-D3(BJ)": -0.88, "ωB97M-V": -0.98, "spread": "0.30 eV (35%)"}, "vibrations": "calculated", "desorption": {"log10_prefactor_per_second_at_250_C": 18.0, "log10_rate_constant_per_second": {"r²SCAN+rVV10": [9.2, 10.9, 12.0], "rev-vdW-DF2": [10.8, 12.2, 13.1], "optB88-vdW": [7.2, 9.2, 10.6], "HSE06-D3(BJ)": [8.9, 10.7, 11.8], "ωB97M-V": [7.7, 9.7, 11.0], "spread": [3.6, 3.0, 2.5]}}}, "fastest_reaction_by_r²SCAN+rVV10_at_250_C": {"equation": "NH₂* + Hthd → thd* + NH₃", "doubts": ["Some of these results are doubtful; see the notes after them."], "sort": "condensation of its O–H with the face's N–H group", "lengths_at_its_top_Å": {"O–H, parting": 3.07, "H–N, forming": 1.05, "Si–O, forming": 2.1}, "reaction_energy_with_the_by_product_in_the_gas_eV": {"r²SCAN+rVV10": -0.44, "rev-vdW-DF2": -0.34, "optB88-vdW": -0.61, "HSE06-D3(BJ)": -0.54, "ωB97M-V": -0.63, "spread": "0.29 eV (66%)"}, "vibrations": "calculated", "log10_prefactor_per_second_at_250_C": 11.7, "notes_on_the_results": {"doubts": ["Its saddle is that of one stage of the reaction, and wasn't joined to the reactants and the product, so a higher one may lie on the way."]}}, "other_reactions": [{"equation": "Hthd → thd* + H*, by O–H scission, opening one of the face's Si–N bonds", "r²SCAN+rVV10": {"reaction_energy_eV": -0.59}, "notes_on_the_results": {"doubts": ["At 250 °C its product mostly falls back."]}}]}}, "inhibitor_layers": {"TiN(100)": {"form": "a layer of C₁₁H₁₉O₂ from Hthd, held by O–Ti bonds (Hthd → C₁₁H₁₉O₂* + ½ H₂)", "molecules_in_the_cell": 3, "molecules_per_nm2": 1.7, "height_Å": 5.9, "bonds_to_the_face": {"O–Ti": {"for_each_molecule": 2.0, "mean_Å": 1.97}}, "share_of_the_face_hidden_from_above": 0.86, "widest_opening_from_above_Å": 2.7, "widest_opening_with_one_missing_Å": 4.3, "energy_of_adding_the_first_eV": {"r²SCAN+rVV10": -2.57, "rev-vdW-DF2": -2.17, "optB88-vdW": -2.51, "spread": "0.40 eV (16%)"}, "loss_by_H₂": {"equation": "C₁₁H₁₉O₂* + H₂ → Hthd + H*", "doubts": ["Its top is the highest structure on the lowest way through all that DFT's search calculated, and may be no true saddle.", "Some of these results are doubtful; see the notes after them."], "note": "In r²SCAN+rVV10 its top is crossed far faster than this, and the rate is set by the escape of what leaves.", "reaction_energy_with_the_by_product_adsorbed_eV": {"r²SCAN+rVV10": 1.21, "rev-vdW-DF2": 1.29, "optB88-vdW": 1.33, "spread": "0.12 eV (10%)"}, "reaction_energy_with_the_by_product_in_the_gas_eV": {"r²SCAN+rVV10": 2.76, "rev-vdW-DF2": 2.46, "optB88-vdW": 2.97, "spread": "0.51 eV (18%)"}, "vibrations": "calculated and estimated", "log10_rate_per_molecule_per_second": {"r²SCAN+rVV10": [-23.2, -16.9, -12.6], "rev-vdW-DF2": [-19.7, -14.0, -10.2], "optB88-vdW": [-25.8, -18.9, -14.4], "spread": [6.1, 4.9, 4.2]}, "notes_on_the_results": {"doubts": ["An approximate top stands in for its transition state, so its rate is rough.", "Its top has no imaginary vibration among the atoms that were moved, so it's very flat, or needs more of the face to move."]}}}, "Si₃N₄": {"form": "a layer of C₁₁H₁₉O₂ from Hthd, held by O–Si bonds, in place of some of the face's NH₂ (Hthd + NH₂* → C₁₁H₁₉O₂* + NH₃)", "molecules_in_the_cell": 2, "molecules_per_nm2": 1.7, "height_Å": 5.0, "bonds_to_the_face": {"O–Si": {"for_each_molecule": 1.0, "mean_Å": 1.68}}, "hydrogen_bonds": {"the face's N–H to its O": {"for_each_molecule": 2.0, "mean_Å": 2.08}}, "share_of_the_face_hidden_from_above": 0.9, "widest_opening_from_above_Å": 1.4, "widest_opening_with_one_missing_Å": 5.1, "face's_protons_left_in_the_cell": {"N–H": 11}, "energy_of_adding_the_first_eV": {"r²SCAN+rVV10": -0.5, "rev-vdW-DF2": -0.41, "optB88-vdW": -0.69, "HSE06-D3(BJ)": -0.6, "ωB97M-V": -0.7, "spread": "0.29 eV (58%)"}, "loss_by_heat": {"equation": "C₁₁H₁₉O₂* + H* → Hthd", "doubts": ["Some of these results are doubtful; see the notes after them."], "reaction_energy_with_the_by_product_in_the_gas_eV": {"r²SCAN+rVV10": 3.96, "rev-vdW-DF2": 3.6, "optB88-vdW": 4.15, "HSE06-D3(BJ)": 4.0, "ωB97M-V": 4.27, "spread": "0.67 eV (17%)"}, "vibrations": "calculated", "log10_rate_per_molecule_per_second": {"r²SCAN+rVV10": [-26.9, -18.2, -12.3], "rev-vdW-DF2": [-22.7, -14.8, -9.4], "optB88-vdW": [-29.2, -20.0], "HSE06-D3(BJ)": [-27.4, -18.5, -12.6], "ωB97M-V": [-30.6, -21.2, -14.8]}, "notes_on_the_results": {"doubts": ["Its energy rises all the way to its products, with no transition state.", "On its path the molecule comes near its periodic image, so the values include that contact."]}}, "loss_by_H₂": {"equation": "C₁₁H₁₉O₂* + H₂ → Hthd + H*", "doubts": ["Some of these results are doubtful; see the notes after them."], "reaction_energy_with_the_by_product_in_the_gas_eV": {"r²SCAN+rVV10": 1.1, "rev-vdW-DF2": 0.99, "optB88-vdW": 1.49, "HSE06-D3(BJ)": 1.09, "ωB97M-V": 1.37, "spread": "0.50 eV (45%)"}, "vibrations": "calculated", "log10_rate_per_molecule_per_second": {"r²SCAN+rVV10": [-20.7, -16.2, -13.1], "rev-vdW-DF2": [-20.1, -15.7, -12.7], "optB88-vdW": [-21.0, -16.4, -13.3], "HSE06-D3(BJ)": [-20.7, -16.1, -13.0], "ωB97M-V": [-22.7, -14.5]}, "notes_on_the_results": {"doubts": ["On its path the molecule comes near its periodic image, so the values include that contact.", "This is of H₂'s binding. No bound state of the whole molecule was found."]}}, "notes_on_the_results": {"doubts": ["By r²SCAN+rVV10 this form wouldn't be taken up in 100 s at 100 Pa and then stay for a second, between 100 and 300 °C, so the layer may not form."]}}}, "precursor_on_a_full_layer": {"TiN(100)": {"cell": "1.78 nm², with 256 atoms in the slab and its layer, 2×2 k-points and a cutoff of 540 eV", "not_searched": ["The clean face's reaction Ru(EtCp)₂ → Ru(EtCp)* + EtCp* wasn't searched here.", "The clean face's reaction Ru(EtCp)₂ → C₁₄H₁₇Ru* + H*, by C–H scission, with the H going to the face's N wasn't searched here.", "The products of scission of one of its C–H bonds on the face's metal atoms didn't keep their bonds as DFT relaxed them."], "whole_molecule": {"held_by": "no bond or hydrogen bond, going by distances", "shortest_distances_Å": {"its H to an inhibitor's H": 2.22}, "height_of_its_Ru_above_the_undisturbed_layer's_highest_heavy_atom_Å": 2.3, "bader_charge_of_the_bound_molecule_e": 0.01, "binding_energy_eV": {"r²SCAN+rVV10": -0.72, "rev-vdW-DF2": -0.62, "optB88-vdW": -0.9, "spread": "0.28 eV (39%)"}, "vibrations": "estimated", "desorption": {"log10_prefactor_per_second_at_250_C": 18.2, "log10_rate_constant_per_second": {"r²SCAN+rVV10": [11.0, 12.4, "at once"], "rev-vdW-DF2": [12.2, "at once", "at once"], "optB88-vdW": [8.8, 10.7, 11.9], "spread": [3.4, null, null]}}}}, "Si₃N₄": {"note": "These take the layer as given, though r²SCAN+rVV10 doesn't show it to stay at 150 or 250 or 350 °C.", "cell": "1.16 nm², with 163 atoms in the slab and its layer, 1×1 k-points and a cutoff of 540 eV", "whole_molecule": {"held_by": "no bond or hydrogen bond, going by distances", "shortest_distances_Å": {"its H to an inhibitor's H": 2.15}, "height_of_its_Ru_above_the_undisturbed_layer's_highest_heavy_atom_Å": 2.1, "bader_charge_of_the_bound_molecule_e": 0.0, "binding_energy_eV": {"r²SCAN+rVV10": -0.78, "rev-vdW-DF2": -0.73, "optB88-vdW": -1.08, "HSE06-D3(BJ)": -0.8, "spread": "0.35 eV (45%)"}, "vibrations": "estimated", "desorption": {"log10_prefactor_per_second_at_250_C": 18.2, "log10_rate_constant_per_second": {"r²SCAN+rVV10": [10.2, 11.8, 12.8], "rev-vdW-DF2": [10.9, 12.3, "at once"], "optB88-vdW": [6.7, 8.9, 10.4], "HSE06-D3(BJ)": [11.6, 12.6]}}}}}, "precursor_on_a_layer_with_one_molecule_missing": {"Si₃N₄": {"note": "These take the layer as given, though r²SCAN+rVV10 doesn't show it to stay at 150 or 250 or 350 °C.", "cell": "1.16 nm², with 134 atoms in the slab and its layer, 1×1 k-points and a cutoff of 540 eV", "doubts": ["Some of these results are doubtful; see the notes after them."], "whole_molecule": {"held_by": "no bond or hydrogen bond, going by distances", "shortest_distances_Å": {"its H to the face's H": 2.12}, "height_of_its_Ru_above_the_undisturbed_layer's_highest_heavy_atom_Å": -0.6, "bader_charge_of_the_bound_molecule_e": 0.0, "binding_energy_eV": {"r²SCAN+rVV10": -1.05, "rev-vdW-DF2": -0.91, "optB88-vdW": -1.35, "HSE06-D3(BJ)": -1.06, "ωB97M-V": -1.21, "spread": "0.44 eV (42%)"}, "vibrations": "estimated", "desorption": {"log10_prefactor_per_second_at_250_C": 18.2, "log10_rate_constant_per_second": {"r²SCAN+rVV10": [7.1, 9.3, 10.7], "rev-vdW-DF2": [8.7, 10.6, 11.8], "optB88-vdW": [3.5, 6.3, 8.2], "HSE06-D3(BJ)": [6.9, 9.1, 10.5], "ωB97M-V": [5.1, 7.7, 9.3], "spread": [5.2, 4.3, 3.6]}}}, "fastest_reaction_by_r²SCAN+rVV10_at_250_C": {"equation": "N–H* + Ru(EtCp)₂ → N–Ru(EtCp)* + EtCpH", "sort": "exchange of its EtCp with the face's N–H", "lengths_at_its_top_Å": {"N–H, parting": 1.48, "H–C, forming": 1.27, "Ru–N, forming": 2.11}, "reaction_energy_with_the_by_product_in_the_gas_eV": {"r²SCAN+rVV10": 2.59, "rev-vdW-DF2": 2.52, "optB88-vdW": 2.21, "HSE06-D3(BJ)": 2.57, "ωB97M-V": 2.65, "spread": "0.44 eV (17%)"}, "desorption_barrier_of_the_by_product_eV": {"r²SCAN+rVV10": 1.73, "rev-vdW-DF2": 1.59, "optB88-vdW": 1.85, "HSE06-D3(BJ)": 1.61, "ωB97M-V": 1.73, "spread": "0.26 eV (15%)"}, "vibrations": "estimated", "log10_prefactor_per_second_at_250_C": 12.7, "notes_on_the_results": {"doubts": ["The search met a form of the layer that lies 0.19 eV below the one that it was given, and its energies count from that."]}}, "notes_on_the_results": {"doubts": ["The bound precursor comes within 2.7 Å of its periodic image, so its energy includes that contact.", "The search met a form of the layer that lies 0.19 eV below the one that it was given, and its energies count from that."]}}}, "comparison": {"about": "These are calculated steps on ideal slabs, and no forecast of whether or where a film grows, even where the methods agree. A rule that we built on such steps called 22 of 50 published cases of selective deposition rightly (44%), where always saying “no selectivity” gets 25. What follows comes from the same states as the rates above. The precursor's uptake is how often an empty site gains it for at least a second. Where the bound molecule stays that long, every collision is assumed to count, less any that a calculated saddle before that state turns back. Otherwise it's the collisions times the chance of its likeliest reaction that leaves its central atom there. It has a range where a product can fall back or carry that atom off, or where the whole molecule, if it ignored its neighbours, would fill most sites but leaves within a second, as the further step that uses that state up takes a second or no time. Where r²SCAN+rVV10 has a by-product leave within that second, its calculated exit is the further step, and gives no range. By our own criterion the inhibitor stays where a lone molecule takes the layer's form within 100 s at 100 Pa, and then can't return to the gas within a second. A form that loses an H to a metal, or an acidic one to a bare metallic nitride's N or a metal's adsorbed O (whose hop to the metal is assumed), stays instead unless it's over 0.2 eV uphill in free energy, with that H adsorbed or gone as H₂ at 0.1 Pa, and always where we lack the H's energy. The layer is then taken to be complete, unless heat removes one of its molecules, or takes one over the top of a scission on a metal (other than a β hydrogen's), within a second, which may only thin it, and the precursor then has no rate. Nor has it where a form that wouldn't last crosses such a top, or loses one of two fragments other than H, sooner than it returns to the gas. Otherwise, where no form stays the surface is taken to be clean, though a few molecules may still break there, and where only another form does, whose layer wasn't calculated, the precursor has no rate. A layer is full by our own cut-off on what a further molecule gains, and a missing molecule's site is as it was before the inhibitor came. Further bonds, cross-links and reactions of a molecule's leftover ligands are left out, and only a few sorts of loss were searched. A form that has given off a by-product is assumed not to return, though on a hydroxylated oxide it might, by taking a neighbouring OH's proton.", "the_inhibitor's_fate": {"TiN(100)": {"note": "These leave out its decomposition, which has no calculated rate.", "r²SCAN+rVV10": ["stays unless it decomposes", "stays unless it decomposes", "stays unless it decomposes"], "rev-vdW-DF2": ["stays unless it decomposes", "stays unless it decomposes", "stays unless it decomposes"], "optB88-vdW": ["stays unless it decomposes", "stays unless it decomposes", "stays unless it decomposes"]}, "Si₃N₄": {"r²SCAN+rVV10": ["reacts too slowly to stay", "reacts too slowly to stay", "reacts too slowly to stay"], "rev-vdW-DF2": ["reacts too slowly to stay", "reacts too slowly to stay", "reacts too slowly to stay"], "HSE06-D3(BJ)": ["reacts too slowly to stay", "reacts too slowly to stay", "reacts too slowly to stay"], "ωB97M-V": ["reacts too slowly to stay", "reacts too slowly to stay", "reacts too slowly to stay"]}}, "log10_of_the_precursor's_uptake_on_TiN(100)_over_that_on_Si₃N₄": {"without the inhibitor": {"r²SCAN+rVV10": ["16.6 to 21.8", "13.5 to 17.7", "11.4 to 15.0"], "rev-vdW-DF2": ["14.8 to 18.7", "12.1 to 15.2", "10.2 to 12.9"], "optB88-vdW": ["14.2 to 17.1", "11.6 to 13.9", "9.8 to 11.8"], "spread": [4.7, 3.8, 3.2]}}, "at_250_C": {"without the inhibitor": "By r²SCAN+rVV10, on TiN(100) the precursor is taken up by reacting (Ru(EtCp)₂ → C₁₄H₁₇Ru* + H*, by C–H scission, on the face's metal atoms), at about 10^-3 s⁻¹, or at about 10^1 s⁻¹ if the product of another path (Ru(EtCp)₂ → C₁₄H₁₇Ru* + H*, by C–H scission, with the H going to the face's N), which can fall back, is used up at once. On TiN(100) that holds only if the H that it loses doesn't return. On Si₃N₄ the precursor is taken up by reacting (N–H* + Ru(EtCp)₂ → N–Ru(EtCp)* + EtCpH), at under 10^-10 s⁻¹. On Si₃N₄ part of that reaction's way has no calculated top, so the rate may be too high. On Si₃N₄ that reaction may have an easier way than the one that is given, so the rate may be too low. Its calculated uptake is at least tenfold faster on TiN(100) by all 3 methods."}}, "run_times": {"about": "Measured hours of all the calculations that this pair draws on, most of which other records share. A card is a GPU.", "programs": ["dft", "dft", "PET-MAD-S 1.6.0", "dft-python", "simple-dftd3 1.7"], "r²SCAN+rVV10": {"core_hours": 4704.13, "card_hours": 0.33}, "rev-vdW-DF2": {"core_hours": 233.48}, "optB88-vdW": {"core_hours": 234.75}, "HSE06-D3(BJ)": {"core_hours": 61.5, "card_hours": 0.08}, "ωB97M-V": {"core_hours": 249.88, "card_hours": 0.19}, "searches, and other runs": {"core_hours": 1178.26, "card_hours": 0.29}}}